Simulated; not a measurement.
{"material": "amorphous SiO₂/largely crystalline HfO₂ with an oxide layer of 75% P and 25% Pa", "family": "dipole layers between amorphous silica and largely crystalline hafnia", "design": {"dopant": "P", "codopant": "Pa", "share": 25}, "added_cations_1e14_per_cm2": {"P": 5.44, "Pa": 1.81}, "method": "Learned potentials made this structure. NEP89 quenched the two films, and PET-MAD relaxed them, and then, with every mass set to 25 u, melted the middle of the stack at 5000 K, held it at 3200 K for 4.5 ps, cooled it to 1400 K in 9 ps and then to 100 K, and relaxed it. r²SCAN at 500 eV (PAW, Γ point, dipole correction) then relaxed it for up to 12 steps, towards 0.12 eV/Å. Atoms tagged 0 stayed where the potentials put them, and those tagged 2 moved as one body. The undoped stacks' and crystalline oxides' values were calculated beforehand in the DFT code, with the same PAW files. A threshold shift is the vacuum step of a blank, which is the same stack with a layer of HfO₂, less this stack's. In trials with P alone, no chain of bonds joined the silica to the hafnia in 3 of 16 cells. The shift of such a cell is that of two separate faces with the oxide between them, and not of a bonded gate stack.", "check_against_measurements": "This method missed its check: for six elements, differences between mean shifts were 0.32 V off, where 0.25 was allowed and predicting no change gives 0.44. That supports a large change's direction, and not its size. The other quantities are unchecked. No measured shift was compared for P. No measured shift was compared for Pa.", "limits": "There is no silicon channel, gate metal or fixed charge, and the layer was put at the interface by hand. The potentials have no explicit long-range electrostatics. PET-MAD's energies favour large dipoles more than r²SCAN's do, so it probably exaggerates differences between layers. The slab's free faces can set its gap. The melt's height is fixed by an assumed volume for each oxide, which the added thickness mostly repeats.", "note": "This is one small glass. Its step scatters from glass to glass by 0.6 to 1.2 V, depending on the layer, so only the mean of many is a prediction. A state's shares are as the DFT code divides it among the atoms, and another division would give other shares.", "zero_of_the_shifts": "The blank only adds HfO₂ to HfO₂, which should shift nothing, yet its vacuum step lies 0.26 ± 0.05 V from that of the stack with no layer, for an unknown cause. So the zero of these shifts is unsure by about that much, and those from the blank were mostly more negative than the measured ones.", "threshold_shift_of_all_cells_V": {"mean": -0.594, "standard_error": 0.094, "cells": 126, "mean_from_the_stack_with_no_layer": -0.326}, "r2SCAN": {"vacuum_step_hafnia_less_silica_eV": -0.659, "slab_gap_eV": 3.26, "highest_filled_state_shares": {"Si": 0.0, "O": 0.96, "Hf": 0.01, "P": 0.03, "Pa": 0.0}, "lowest_empty_state_shares": {"Si": 0.0, "O": 0.11, "Hf": 0.01, "P": 0.0, "Pa": 0.88}, "threshold_shift_V": -0.946, "largest_force_left_eV_per_angstrom": 0.086, "dopants": {"P": {"effective_coordination_number": 3.84, "oxygen_bond_angstrom": 1.537, "share_of_its_oxygens_on_Si": 0.24, "share_of_its_oxygens_on_Hf": 0.48}, "Pa": {"effective_coordination_number": 5.06, "oxygen_bond_angstrom": 2.164, "share_of_its_oxygens_on_Si": 0.0, "share_of_its_oxygens_on_Hf": 0.9}}, "Si_O_Si_bridges": 45, "oxygens_on_one_Si": 6, "O_O_bonds": 0}, "structure_from_the_learned_potentials": {"cell_angstrom": [10.5, 10.5, 31.0], "elements": "Si Si O O Si O O Si O Si Si Si O O O O Si Si O O O O Si O O O O O Si O Si O O O O O Si O Si O Si O O O O O O O O O Si O Si Si Si Si O Si O O O O O Si Si O O O O O O Si O Hf O Hf O O O O O O O O O Hf O Hf Hf O O O O O O Hf Hf O Hf Hf O O O O O O Hf Hf O Hf Hf Hf O O Hf O Hf O O Hf O Hf O O Hf Hf O Hf O O O O O O Hf O O O O Hf O Hf O O O O O O O O O P Pa Pa P P P O P O O O O O P O O O O O O O", "tags": "0110000100011010001011010101101001010110101110000001011100011110110101012221211111212112122112121111211222211121222122222222121122211122112211111111111111111111111111111111", "positions_angstrom": [[4.136, 7.156, 6.654], [6.924, 9.774, 12.375], [7.642, 2.045, 10.878], [8.192, 3.64, 8.972], [0.783, 10.255, 6.306], [3.46, 0.611, 9.338], [5.888, 6.121, 8.873], [3.901, 6.434, 11.942], [10.328, 5.417, 8.251], [1.398, 2.364, 6.799], [1.23, 7.497, 6.225], [5.057, 7.836, 14.149], [7.948, 9.196, 11.25], [1.045, 3.868, 6.376], [2.663, 2.759, 10.482], [9.166, 0.664, 9.171], [3.33, 0.616, 7.731], [4.938, 7.411, 9.269], [4.801, 6.485, 13.299], [4.761, 0.127, 7.191], [6.658, 2.385, 13.223], [9.278, 2.242, 13.901], [5.347, 4.935, 7.85], [1.684, 9.729, 13.764], [4.253, 4.158, 8.76], [5.991, 8.765, 13.224], [7.31, 9.97, 7.407], [1.314, 6.542, 10.195], [9.041, 8.01, 11.14], [4.71, 5.647, 6.535], [8.593, 3.281, 10.488], [0.608, 2.029, 8.18], [0.932, 1.259, 5.67], [1.047, 0.61, 10.338], [3.703, 7.352, 8.213], [3.767, 4.971, 11.305], [5.804, 9.42, 7.475], [5.176, 2.84, 10.965], [9.055, 5.531, 12.604], [8.168, 1.87, 7.025], [10.475, 1.506, 9.553], [9.794, 10.191, 6.902], [7.895, 0.056, 13.435], [5.912, 0.355, 11.705], [2.47, 7.049, 12.395], [0.265, 6.257, 5.782], [1.03, 7.616, 7.854], [5.348, 8.243, 6.407], [2.071, 10.156, 7.324], [5.714, 8.797, 8.979], [7.937, 3.423, 7.399], [10.115, 2.751, 10.504], [8.584, 0.428, 7.649], [2.552, 1.139, 10.546], [3.973, 3.714, 10.318], [1.012, 6.917, 11.747], [6.418, 3.913, 7.222], [10.377, 4.962, 6.689], [2.784, 7.264, 5.797], [4.536, 7.408, 10.82], [0.041, 8.241, 11.798], [8.448, 4.381, 11.636], [7.25, 1.438, 15.556], [0.256, 6.779, 9.02], [6.272, 1.937, 11.688], [8.324, 6.856, 12.011], [2.973, 2.084, 7.101], [9.415, 7.528, 9.616], [0.846, 8.879, 5.455], [0.174, 5.686, 12.351], [8.918, 4.305, 6.444], [7.79, 1.553, 14.015], [3.568, 0.351, 25.481], [10.188, 7.349, 24.018], [6.054, 2.1, 23.718], [8.774, 5.568, 21.469], [6.051, 5.599, 23.725], [4.706, 7.459, 21.82], [7.433, 7.06, 20.951], [7.497, 4.099, 21.198], [1.47, 5.45, 16.996], [3.369, 0.661, 18.596], [0.802, 9.097, 23.725], [5.81, 7.645, 15.586], [0.8, 5.6, 23.731], [8.999, 4.917, 18.088], [6.595, 9.463, 20.09], [2.275, 2.1, 25.11], [5.112, 0.225, 19.293], [8.816, 3.848, 25.486], [8.777, 2.105, 23.522], [5.049, 2.193, 19.951], [2.341, 3.862, 21.098], [3.53, 2.106, 23.526], [8.806, 0.606, 17.254], [10.187, 3.849, 24.015], [3.515, 2.246, 21.406], [9.773, 3.825, 16.504], [10.48, 5.546, 15.488], [6.042, 3.948, 19.984], [6.052, 9.098, 23.722], [9.786, 5.839, 19.71], [9.921, 3.166, 18.962], [3.528, 9.097, 23.529], [3.566, 3.849, 25.484], [8.774, 5.598, 23.529], [2.274, 5.598, 25.114], [2.05, 9.797, 18.293], [9.632, 8.705, 19.6], [5.773, 7.504, 19.974], [2.273, 9.098, 25.113], [3.221, 8.947, 21.464], [8.816, 0.352, 25.476], [8.815, 7.349, 25.488], [7.523, 9.098, 25.11], [9.953, 7.35, 21.883], [10.191, 0.35, 24.009], [6.375, 3.848, 25.535], [3.525, 5.598, 23.528], [7.524, 2.1, 25.106], [3.565, 7.348, 25.483], [4.94, 0.35, 24.011], [6.377, 0.351, 25.535], [1.125, 3.848, 25.541], [10.217, 1.985, 17.374], [7.522, 5.598, 25.113], [7.146, 4.416, 18.407], [3.336, 5.511, 21.302], [1.128, 0.35, 25.536], [1.125, 7.351, 25.545], [6.374, 7.35, 25.538], [0.559, 1.593, 15.546], [10.183, 0.097, 21.97], [1.772, 1.368, 21.05], [4.937, 3.849, 24.01], [8.777, 9.095, 23.527], [4.753, 3.922, 21.895], [2.127, 7.154, 21.624], [0.803, 2.101, 23.722], [4.937, 7.347, 24.012], [4.358, 0.251, 21.614], [0.664, 7.374, 20.164], [4.152, 8.823, 19.672], [10.08, 3.941, 21.912], [8.922, 5.403, 14.171], [4.909, 5.618, 19.91], [3.601, 8.453, 14.549], [1.356, 7.717, 18.107], [4.888, 9.425, 17.275], [7.178, 9.515, 16.398], [2.048, 9.475, 16.22], [2.271, 6.418, 17.888], [10.319, 2.008, 20.869], [8.556, 9.425, 21.079], [5.981, 8.49, 16.884], [2.104, 8.686, 14.944], [0.303, 2.386, 14.28], [8.546, 1.023, 20.341], [2.378, 0.631, 13.436], [3.629, 6.746, 17.409], [9.304, 6.349, 16.78], [2.194, 5.931, 19.398], [1.22, 7.471, 14.861], [6.42, 1.007, 17.854], [7.369, 0.522, 16.811], [0.709, 0.714, 18.453], [1.633, 9.238, 20.234], [0.748, 3.804, 14.285], [3.33, 1.131, 14.408], [2.97, 0.488, 11.991], [6.494, 7.591, 17.978], [1.083, 1.564, 13.15]]}, "structure_after_r2SCAN": {"cell_angstrom": [10.5, 10.5, 31.0], "elements": "Si Si O O Si O O Si O Si Si Si O O O O Si Si O O O O Si O O O O O Si O Si O O O O O Si O Si O Si O O O O O O O O O Si O Si Si Si Si O Si O O O O O Si Si O O O O O O Si O Hf O Hf O O O O O O O O O Hf O Hf Hf O O O O O O Hf Hf O Hf Hf O O O O O O Hf Hf O Hf Hf Hf O O Hf O Hf O O Hf O Hf O O Hf Hf O Hf O O O O O O Hf O O O O Hf O Hf O O O O O O O O O P Pa Pa P P P O P O O O O O P O O O O O O O", "tags": "0110000100011010001011010101101001010110101110000001011100011110110101012221211111212112122112121111211222211121222122222222121122211122112211111111111111111111111111111111", "positions_angstrom": [[4.136, 7.156, 6.654], [6.947, 9.764, 12.398], [7.672, 2.048, 10.881], [8.192, 3.64, 8.972], [0.783, 10.255, 6.306], [3.46, 0.611, 9.338], [5.888, 6.121, 8.873], [3.942, 6.431, 11.956], [10.328, 5.417, 8.251], [1.398, 2.364, 6.799], [1.23, 7.497, 6.225], [5.116, 7.805, 14.189], [7.955, 9.157, 11.275], [1.045, 3.868, 6.376], [2.702, 2.745, 10.514], [9.166, 0.664, 9.171], [3.33, 0.616, 7.731], [4.938, 7.411, 9.269], [4.859, 6.474, 13.3], [4.761, 0.127, 7.191], [6.722, 2.38, 13.246], [9.317, 2.186, 14.025], [5.347, 4.935, 7.85], [1.741, 9.665, 13.8], [4.253, 4.158, 8.76], [6.008, 8.775, 13.262], [7.31, 9.97, 7.407], [1.338, 6.55, 10.175], [9.064, 7.985, 11.18], [4.71, 5.647, 6.535], [8.61, 3.294, 10.494], [0.608, 2.029, 8.18], [0.932, 1.259, 5.67], [1.051, 0.613, 10.336], [3.703, 7.352, 8.213], [3.813, 4.971, 11.309], [5.804, 9.42, 7.475], [5.222, 2.847, 10.977], [9.124, 5.505, 12.646], [8.168, 1.87, 7.025], [10.476, 1.505, 9.554], [9.794, 10.191, 6.902], [7.944, 0.042, 13.433], [5.949, 0.36, 11.728], [2.505, 7.033, 12.392], [0.265, 6.257, 5.782], [1.03, 7.616, 7.854], [5.348, 8.243, 6.407], [2.071, 10.156, 7.324], [5.714, 8.797, 8.979], [7.937, 3.423, 7.399], [10.132, 2.765, 10.489], [8.584, 0.428, 7.649], [2.56, 1.126, 10.561], [4.006, 3.706, 10.333], [1.049, 6.901, 11.737], [6.418, 3.913, 7.222], [10.377, 4.962, 6.689], [2.784, 7.264, 5.797], [4.555, 7.411, 10.822], [0.073, 8.22, 11.813], [8.483, 4.375, 11.663], [7.204, 1.341, 15.573], [0.256, 6.779, 9.02], [6.316, 1.941, 11.714], [8.376, 6.835, 12.077], [2.973, 2.084, 7.101], [9.422, 7.509, 9.645], [0.846, 8.879, 5.455], [0.225, 5.652, 12.316], [8.918, 4.305, 6.444], [7.818, 1.517, 14.063], [3.754, 0.269, 25.572], [10.374, 7.266, 24.108], [6.24, 2.017, 23.808], [8.946, 5.49, 21.563], [6.238, 5.516, 23.816], [4.894, 7.37, 21.91], [7.633, 7.024, 21.043], [7.677, 4.038, 21.221], [1.617, 5.372, 17.039], [3.52, 0.54, 18.714], [0.989, 9.015, 23.816], [5.899, 7.583, 15.606], [0.987, 5.517, 23.822], [9.129, 4.794, 18.202], [6.766, 9.378, 20.209], [2.461, 2.017, 25.2], [5.27, 0.139, 19.416], [9.003, 3.765, 25.577], [8.964, 2.022, 23.613], [5.191, 2.103, 20.045], [2.499, 3.816, 21.284], [3.716, 2.024, 23.616], [8.896, 0.607, 17.178], [10.374, 3.767, 24.105], [3.64, 2.164, 21.501], [9.92, 3.749, 16.605], [10.578, 5.482, 15.588], [6.183, 3.851, 20.052], [6.239, 9.016, 23.813], [9.946, 5.74, 19.797], [10.031, 3.036, 19.066], [3.715, 9.015, 23.62], [3.752, 3.766, 25.575], [8.961, 5.516, 23.62], [2.46, 5.515, 25.205], [2.19, 9.703, 18.364], [9.826, 8.599, 19.705], [5.95, 7.424, 20.051], [2.46, 9.015, 25.204], [3.398, 8.846, 21.554], [9.003, 0.269, 25.567], [9.001, 7.266, 25.578], [7.709, 9.015, 25.201], [10.139, 7.281, 21.96], [10.377, 0.267, 24.1], [6.562, 3.765, 25.626], [3.711, 5.516, 23.618], [7.711, 2.017, 25.197], [3.751, 7.266, 25.573], [5.127, 0.267, 24.102], [6.564, 0.268, 25.626], [1.311, 3.765, 25.632], [10.366, 1.892, 17.456], [7.709, 5.515, 25.203], [7.27, 4.295, 18.457], [3.534, 5.429, 21.41], [1.314, 0.268, 25.626], [1.311, 7.268, 25.636], [6.561, 7.267, 25.629], [0.67, 1.545, 15.602], [10.337, 0.023, 22.055], [1.889, 1.34, 21.077], [5.123, 3.766, 24.101], [8.963, 9.013, 23.618], [4.946, 3.832, 21.973], [2.31, 7.055, 21.707], [0.989, 2.018, 23.813], [5.124, 7.264, 24.102], [4.493, 0.168, 21.691], [0.857, 7.261, 20.237], [4.348, 8.716, 19.771], [10.24, 3.871, 22.0], [9.041, 5.376, 14.219], [5.096, 5.54, 19.992], [3.66, 8.396, 14.606], [1.522, 7.616, 18.173], [4.96, 9.328, 17.308], [7.268, 9.44, 16.452], [2.11, 9.428, 16.269], [2.432, 6.318, 17.946], [10.409, 1.932, 21.007], [8.732, 9.255, 21.198], [6.064, 8.409, 16.924], [2.164, 8.638, 14.995], [0.358, 2.328, 14.344], [8.736, 0.832, 20.407], [2.405, 0.575, 13.453], [3.783, 6.643, 17.456], [9.418, 6.249, 16.896], [2.361, 5.815, 19.451], [1.289, 7.418, 14.91], [6.533, 0.911, 17.931], [7.436, 0.456, 16.836], [0.842, 0.608, 18.498], [1.832, 9.121, 20.299], [0.8, 3.745, 14.31], [3.38, 1.084, 14.397], [2.961, 0.438, 11.992], [6.598, 7.517, 18.015], [1.094, 1.492, 13.191]]}, "run_times": ["melt and quench of 2 cells with the learned potential PET-MAD, 64 runs (172 atoms): 2,131 to 17,304 s each on 4 vCPUs (AMD EPYC, Intel Xeon).", "r²SCAN relaxation, 128 runs (172 atoms): 285 to 2,963 s each on 16 vCPUs (AMD EPYC, Intel Xeon).", "HSE06 single point, 4 runs (172 atoms): 396 to 627 s each on 16 vCPUs (AMD EPYC)."]}